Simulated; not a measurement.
{"formula": "CaCuP2O7", "space_group": "P2_1/c", "property": "surface energy and band edges", "of": {"face": "(0 1 0)", "termination": "O (out of CuO), with P at 1.43 Å, O at 1.55 Å, 2 O at 2.04 Å, O at 2.19 Å, Cu (out of CuO) at 2.33 Å, O at 2.53 Å, CaO at 2.66 Å, P at 2.82 Å, P at 3.60 Å, CaO at 3.76 Å, O at 3.89 Å and CuO at 4.06 Å beneath it as cut"}, "method": {"name": "r²SCAN on a slab, with HSE06 for the band edges that are marked so", "program": "dft"}, "notes": ["The cut isn't flat, but goes round some atoms.", "The cut breaks 9.3 Ca–O (2.39 to 2.87 Å) and 6.2 Cu–O (1.92 to 1.97 Å) bonds per nm², for the two new faces together.", "The slab is bare and stoichiometric. A learned potential (PET-OMat) chose its cut and starting positions, from which r²SCAN relaxed it, with its middle held.", "The remaining notes are on the crystal's structure and ground state.", "r²SCAN can choose the wrong magnetic order, or give one to a crystal that really has none."], "caution": "Some of these results are doubtful; see the notes after them.", "structure": {"cell": {"a": 5.233, "b": 8.035, "c": 13.256, "beta": 111.72}, "sites": [["Ca", "4e", 0.0126, 0.1786, 0.2242], ["Cu", "4e", 0.3163, 0.64, 0.6109], ["P", "4e", 0.3265, 0.2011, 0.0148], ["P", "4e", 0.4108, 0.0277, 0.6643], ["O", "4e", 0.1158, 0.1851, 0.9018], ["O", "4e", 0.1782, 0.0434, 0.7054], ["O", "4e", 0.2517, 0.1021, 0.0995], ["O", "4e", 0.3108, 0.1059, 0.5455], ["O", "4e", 0.3303, 0.6229, 0.7657], ["O", "4e", 0.3738, 0.6653, 0.4716], ["O", "4e", 0.498, 0.6496, 0.1547]], "relaxed_in": "r²SCAN", "starting_structure": "a measured one from the Crystallography Open Database", "slab": {"atoms": 132, "thickness_A": 24.1, "surface_cell": {"a": 5.23, "b": 12.32, "gamma": 91.5}}}, "values": {"surface_energy_J_per_m2": null, "ionisation_energy_eV": null, "electron_affinity_eV": null}, "ground_state": {"method": "r²SCAN", "program": "dft", "energy_above_hull_meV_per_atom": 0, "magnetic_order": "antiferromagnetic"}, "notes_on_the_results": {"notes": ["The slab, or the cell that it's set against, may not have kept the crystal's state of spins and orbitals, since the slab has under a quarter of that cell's gap. So its figures are unreliable, and none is given as a value.", "The remaining notes are on the crystal's structure and ground state.", "Learned potentials relaxed some other structures of this formula and put them higher, and DFT didn't calculate them, so one may still be lower.", "Without a U, the gap in r²SCAN of a compound with moments on an open d shell can be several times too narrow."], "on_the_method": {"known_error": "None applies, since it gives no value."}}, "run_times": {"this_property": ["The learned potential PET-OMat, first guess at the structure, which DFT may not use (44 atoms): 13 s on 4 vCPUs (AMD EPYC).", "The learned potential PET-OMat, screening and relaxations of candidate slabs, 4 runs: from 2.6 min (at most 96 atoms, 1 face) to 21 min (at most 200 atoms, 11 faces) on 16 vCPUs (AMD EPYC), summing to 32 min.", "r²SCAN relaxation in a fixed cell, 9 runs (spin-polarised, cell with vacuum): from 43 s (44 atoms, 8 k-points, 6 steps) to 7.3 min (132 atoms, 21 k-points, 9 steps) on 16 vCPUs (AMD EPYC), summing to 28 min.", "r²SCAN single point, 16 runs (spin-polarised): from 16 s (44 atoms, 24 k-points) to 9.6 min (132 atoms, 55 k-points, cell with vacuum) on 16 vCPUs (AMD EPYC), summing to 36 min.", "r²SCAN single point with band energies, 5 runs (spin-polarised): from 18 s (44 atoms, 16 k-points, bands at 1 k-point) to 15 min (220 atoms, 6 k-points, bands at 17 k-points, cell with vacuum) on 16 vCPUs (AMD EPYC), summing to 37 min.", "HSE06 single point with band energies (44 atoms, 16 k-points, bands at 1 k-point, spin-polarised): 68 s on 32 vCPUs (AMD EPYC).", "HSE06 single point, 4 runs (spin-polarised, cell with vacuum): from 1.8 min (44 atoms, 6 k-points) to 22 min (88 atoms, 8 k-points) on 16 vCPUs (AMD EPYC), summing to 32 min.", "Together these used 45 vCPU-hours.", "These runs were for 4 cuts of its faces together."]}}